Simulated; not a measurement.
{"material": "amorphous Ti₄₇Zn₃₄Nb₁₉ oxide", "nominal_atomic_percent": {"Nb": 6.9, "O": 63.7, "Ti": 17.06, "Zn": 12.34}, "how_its_cells_were_made": "The learned potential PET-MAD-S 1.6 cooled 6 melts of about 97 atoms (starting temperature 2800 to 3900 K) at 62 to 86 K/ps, with its pressure corrected to DFT's, to 45% of their starting temperature, and then to 300 K in a few ps. VASP, in r²SCAN+rVV10 without spin, then relaxed each glass's atoms and volume at 0 K. Springs kept the hot anions from pairing. So fast a quench leaves more disorder than a real glass has, and the composition may really crystallise or unmix.", "cell": "Number 3 of 6. One cell's values scatter about the glass's.", "atoms_in_the_cell": {"Nb": 6, "O": 61, "Ti": 17, "Zn": 12}, "structure": {"method": "A learned potential's quench, last relaxed in r²SCAN+rVV10 by our DFT code.", "cubic_cell_side_angstrom": 10.489, "positions_angstrom": {"Nb": [[8.85, 3.6, 2.63], [5.99, 6.62, 7.42], [4.76, 0.91, 1.14], [10.32, 6.53, 4.66], [0.72, 8.97, 2.21], [3.31, 1.49, 5.83]], "O": [[9.69, 6.04, 9.41], [6.97, 0.83, 8.59], [3.29, 8.13, 8.76], [4.45, 10.38, 9.81], [3.92, 7.42, 3.54], [8.9, 7.72, 5.03], [6.78, 0.2, 0.76], [5.54, 1.89, 2.57], [2.65, 3.43, 6.08], [1.68, 1.01, 5.1], [5.25, 2.21, 5.52], [9.65, 10.2, 5.21], [7.16, 3.73, 3.75], [4.72, 5.78, 8.58], [4.02, 10.29, 4.75], [8.34, 3.23, 9.35], [9.03, 0.21, 10.24], [0.92, 7.58, 6.04], [8.97, 5.03, 1.2], [3.07, 1.53, 1.15], [1.79, 6.31, 8.05], [1.44, 5.3, 4.89], [0.75, 3.96, 8.12], [6.59, 5.89, 5.75], [0.27, 7.09, 2.89], [4.24, 7.13, 6.26], [9.88, 0.94, 7.71], [7.12, 8.2, 0.11], [0.42, 0.34, 2.16], [0.23, 3.27, 2.61], [1.66, 9.14, 3.91], [8.31, 9.38, 2.8], [2.43, 9.52, 6.9], [1.45, 10.33, 9.51], [7.78, 2.76, 6.49], [5.48, 3.18, 7.99], [7.29, 0.28, 5.74], [3.39, 2.55, 3.93], [6.49, 6.49, 2.79], [4.68, 4.83, 4.21], [2.6, 4.77, 2.45], [6.25, 8.44, 7.68], [9.26, 5.06, 4.12], [0.85, 2.72, 10.32], [4.25, 6.79, 0.54], [3.39, 4.22, 9.95], [4.67, 0.44, 7.15], [1.65, 6.09, 0.35], [8.96, 1.91, 3.94], [8.2, 2.45, 1.34], [10.37, 2.77, 5.78], [5.71, 2.39, 10.46], [9.92, 8.46, 0.79], [7.4, 5.81, 8.31], [2.34, 8.66, 1.51], [4.63, 9.79, 2.1], [10.0, 8.48, 8.14], [2.65, 1.53, 7.8], [9.84, 5.55, 6.54], [6.31, 8.44, 4.71], [6.45, 5.0, 0.08]], "Ti": [[0.88, 4.08, 6.35], [2.92, 4.29, 4.17], [3.12, 6.39, 9.7], [3.13, 10.29, 8.52], [2.7, 7.66, 7.01], [8.18, 4.96, 9.86], [5.16, 4.01, 9.56], [5.61, 6.71, 4.23], [5.47, 3.05, 3.91], [8.05, 9.28, 4.61], [3.51, 9.19, 3.41], [7.48, 1.64, 10.3], [6.31, 1.78, 7.14], [8.96, 1.43, 5.67], [8.19, 9.37, 0.97], [10.18, 10.11, 8.88], [10.45, 6.68, 7.88]], "Zn": [[6.15, 9.54, 9.27], [2.27, 3.04, 8.92], [5.52, 9.6, 6.03], [2.94, 6.6, 1.99], [10.06, 2.6, 8.76], [0.52, 1.65, 3.68], [7.97, 4.5, 5.58], [10.28, 6.48, 0.81], [1.5, 4.0, 1.1], [0.9, 9.64, 5.68], [6.11, 6.77, 0.96], [1.28, 1.06, 0.61]]}}, "density": {"method": "The volume that VASP's r²SCAN+rVV10 gave after the learned potential's quench.", "known_error": "It was 4% from the measured density (root mean square) in 45 oxide glasses and dense films.", "g_per_cm3": 4.51}, "thermal_conductivity": {"method": "Calculated by the harmonic theory of Allen and Feldman, in r²SCAN+rVV10 without spin, by our plane-wave PAW DFT code. That relaxed the cell's atoms again at its volume, to 0.003 eV/Å, and found its force constants by perturbation theory, at 500 eV and Γ. They were interpolated to 4×4×4 wavevectors, with the long-ranged forces of the Born charges. A mode's diffusivity sums its couplings to the others by the heat flux, and we gave that sum's delta function a Gaussian's standard deviation of 1.2 meV, which is four spacings of the lower half of the modes. The modes have Bose–Einstein statistics, and the structure is frozen at every temperature. Anharmonicity, the long free paths of sound waves, any electrons' heat and a film's interfaces are left out.", "known_error": "It usually reads low, and it failed its check on films. For about 55 bulk oxide glasses at room temperature, it gave a median 0.8 of the measured value, and 0.65 to 1.1 for eight in ten. About a quarter of those were measured as diffusivities, which we multiplied by our own heat capacities. For 19 oxide and nitride films the median was 0.8 too, but that range was 0.5 to 1.6, and it predicted the changes between one laboratory's films no better than assuming none. In–Zn and In–Ga–Zn oxides read 0.45 to 0.75, and no oxide of Hf or Zr could be checked. Other temperatures are nearly unchecked, and the cold values can be much lower still, as Si₃N₄'s was at 100 K.", "at_300_k_w_per_m_k": 0.981, "along_x_y_and_z_at_300_k_w_per_m_k": [0.921, 1.04, 0.981], "by_temperature_w_per_m_k": {"100 K": 0.483, "150 K": 0.676, "200 K": 0.813, "250 K": 0.911, "300 K": 0.981, "400 K": 1.07, "500 K": 1.12, "600 K": 1.15}}, "dielectric_response": {"method": "Perturbation theory in r²SCAN+rVV10 by our DFT code, on a shifted 2×2×2 mesh, with the ions' part from the harmonic modes at Γ. One soft mode can dominate that part in a cell.", "known_error": "These weren't themselves checked against measurements. In 356 oxide cells both constants were a median 2% above those of a method in VASP, whose static constant erred by about 25% against measured oxides. That one was 1.6 to 1.8 times too high for five of nine films with much La or Zr, and only 0.4 to 0.6 of the four highest measured constants, those of Nb₂O₅, SrTa₂O₆, LaLuO₃ and a bismuth borate.", "electronic_dielectric_constant": 4.91, "static_dielectric_constant": 25.7, "mean_born_charges_e": {"Nb": 6.33, "O": -2.49, "Ti": 5.04, "Zn": 2.37}}, "run_times": ["r²SCAN+rVV10 relaxation, perturbation theory with a field and Allen–Feldman sums in our DFT code (96 atoms): 562 s on 16 vCPUs (AMD EPYC)."]}